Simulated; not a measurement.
{"formula": "CdSnSbP", "space_group": "I2_12_12_1", "property": "orbital make-up of the electronic states", "method": {"name": "r²SCAN+rVV10, with Löwdin's projections of the states", "program": "our DFT code", "known_error": "In our tests on 61 crystals, our DFT code and VASP agreed within 0.05 eV on a centre and 1 point on a share nine times in ten, but another choice of orbitals often changes a share by 10 to 60% of itself, and typically moves a centre by 0.1 eV, or by 0.3 for an early metal's d and 0.7 for a metal's p."}, "notes": ["Our DFT code projects the states on free atoms' orbitals, made orthogonal by Löwdin's method, and our own script averages over energy, so counts and shares are approximate.", "A shell's centre is the mean energy of the middle 80% of its filled states, over all its element's atoms, and its marks are the means around their 10% and 90% points. Its count includes its share of the bonds, so a formally empty shell has one too.", "In our tests against measurement (in arXiv:1505.05245 and arXiv:2007.11150), r²SCAN put the d states of Zn and Cd 1.6 to 3.2 eV too high.", "Energies are from the valence-band top, and states are counted down to −17 eV. A shell may have gaps between its marks, so its centre is a mean and needn't be a level. Weight in a distant band can pull a mark far out, and the centre too.", "The shares of the highest filled and the lowest empty state are means over any states that are degenerate with them. Those within 0.3 eV can differ, since a flatter band nearby can outweigh that state.", "These states are calculated without spin–orbit coupling, which would split Sb 5p and Sn 5p, and could mix or swap the make-up of the band edges."], "caution": "Some of these results are doubtful; see the notes after them.", "values": {"filled_shells": {"Cd 4d": {"electrons_per_atom": 10.0, "centre_eV": -8.75, "lower_mark_eV": -9.2, "upper_mark_eV": -8.4}, "Sn 5s": {"electrons_per_atom": 1.3, "centre_eV": -8.22, "lower_mark_eV": -11.7, "upper_mark_eV": -5.1}, "Sn 5p": {"electrons_per_atom": 2.3, "centre_eV": null, "lower_mark_eV": null, "upper_mark_eV": -1.6}, "Sb 5s": {"electrons_per_atom": 1.7, "centre_eV": -9.18, "lower_mark_eV": -10.7, "upper_mark_eV": -4.2}, "Sb 5p": {"electrons_per_atom": 3.8, "centre_eV": -2.36, "lower_mark_eV": -6.0, "upper_mark_eV": -0.6}, "P 3p": {"electrons_per_atom": 4.1, "centre_eV": -2.94, "lower_mark_eV": -6.4, "upper_mark_eV": -1.1}}, "shares_within_0.3_eV_of_the_valence_band_top_percent": {"Sb 5p": 54, "P 3p": 32, "Sn 5p": 5, "Cd 4d": 2, "Sb 5s": 1, "the rest": 5}, "shares_within_0.3_eV_of_the_conduction_band_bottom_percent": {"Sn 5s": 17, "P 3p": 12, "Sn 5p": 10, "Sb 5p": 8, "Sb 5s": 6, "the rest": 46}, "shares_of_the_highest_filled_state_percent": {"Sb 5p": 52, "P 3p": 33, "Sn 5p": 7, "Sb 5s": 3, "Cd 4d": 2, "the rest": 4}, "shares_of_the_lowest_empty_state_percent": {"Sn 5s": 20, "Sn 5p": 9, "Sb 5s": 8, "P 3p": 5, "Sb 5p": 4, "the rest": 54}}, "structure": {"cell": {"a": 6.127, "b": 6.263, "c": 12.296}, "sites": [["Cd", "4c", 0, 0.25, 0.1033], ["Sn", "4c", 0, 0.25, 0.6174], ["Sb", "4a", 0.2354, 0, 0.25], ["P", "4b", 0.25, 0.516, 0]], "relaxed_in": "r²SCAN+rVV10", "starting_structure": "a calculated one from the Open Quantum Materials Database"}, "ground_state": {"method": "r²SCAN+rVV10", "program": "our DFT code", "energy_above_hull_meV_per_atom": 44, "magnetic_order": "none"}, "notes_on_the_results": {"notes": ["Part of Sn 5p lies far down, among the s bands, which pull its lower mark down to −10.4 eV, and can pull its centre too, which comes out at −4.33 eV, so neither is given as a value.", "At the conduction-band bottom the band is so light that few k-points lie near it, so the shares within 0.3 eV of it may be off by 10 points.", "The rest of the states lies in shells that aren't named, such as most elements' outer s, or in no orbital, as between the atoms. At the conduction-band bottom it is so large that the named shells are a poor description. Most metals' empty p shells aren't projected on, so their neighbours' counts and shares take in part of that weight.", "The remaining notes are on the crystal's structure and ground state.", "In r²SCAN+rVV10, a gap as narrow as this crystal's is often half the real one, or less."]}, "run_times": {"this_property": ["Our DFT code, r²SCAN+rVV10 single point with density of states (8 atoms, 7×7×7 k-mesh, 10×10×10 k-mesh for the density of states): 36 s on 16 vCPUs (AMD EPYC)."]}}